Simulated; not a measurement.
{"formula": "MnRuP", "space_group": "P-62m", "property": "Bader charges", "method": {"name": "r²SCAN, with Bader's analysis of the density", "program": "our DFT code", "known_error": "In our tests on over 100 crystals, our DFT code's and VASP's mean charges of an element differed by 0.01 e in the median, and by about 0.3 e at most, in perchlorates, where our DFT code's match a calculation with all the electrons."}, "notes": ["Sites are numbered by element in the order of the structure's list, and are given only where an element's atoms differ by 0.05 e or more.", "A Bader charge is not an oxidation state: in a salt it's usually smaller, and in an alloy it also counts how the atoms share the space.", "Our own script averages the atoms' charges, and gives any maximum of the density on a bond between two like atoms of a non-metal or metalloid to those atoms.", "Electrons between the atoms, as in an electride, count as an atom's unless the density has a maximum there.", "The remaining notes are on the crystal's structure and ground state.", "r²SCAN can give a metal moments that are too large, or that the real one lacks, and can choose the wrong order.", "r²SCAN's large moments on Mn made several metals' volumes over 5% too large in our tests."], "caution": "The crystal's structure or ground state is in some doubt; see the notes after the results.", "structure": {"cell": {"a": 6.293, "c": 3.506}, "sites": [["Mn", "3f", 0.4029, 0, 0], ["Ru", "3g", 0.7416, 0, 0.5], ["P", "1a", 0, 0, 0], ["P", "2d", "1/3", "2/3", 0.5]], "relaxed_in": "r²SCAN", "starting_structure": "a calculated one from the Open Quantum Materials Database"}, "values": {"mean_charges_e": {"Mn": 0.97, "Ru": -0.24, "P": -0.73}, "charges_of_unlike_sites_e": {"P1": -0.54, "P2": -0.82}, "mean_basin_volumes_Å3": {"Mn": 10.2, "Ru": 15.2, "P": 14.7}}, "ground_state": {"method": "r²SCAN", "program": "our DFT code", "energy_above_hull_meV_per_atom": 14, "magnetic_order": "ferromagnetic"}, "notes_on_the_results": {"notes": ["The remaining notes are on the crystal's structure and ground state.", "The crystal lies 14 meV per atom above another structure of this formula, one built by analogy with a form of MnFeP, in space group Pnma."]}, "run_times": {"this_property": ["Our DFT code, r²SCAN single point with Bader charges (9 atoms, 896 k-points, spin-polarised): 81 s on 4 vCPUs (AMD EPYC)."]}}